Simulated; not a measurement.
{"formula": "TmIr2", "space_group": "Fd-3m", "property": "orbital make-up of the electronic states", "method": {"name": "r²SCAN, with Löwdin's projections of the states", "program": "our DFT code", "known_error": "In our tests on 61 crystals, our DFT code and VASP agreed within 0.05 eV on a centre and 1 point on a share nine times in ten, but another choice of orbitals often changes a share by 10 to 60% of itself, and typically moves a centre by 0.1 eV, or by 0.3 for an early metal's d and 0.7 for a metal's p."}, "notes": ["Our DFT code projects the states on free atoms' orbitals, made orthogonal by Löwdin's method, and our own script averages over energy, so counts and shares are approximate.", "A shell's centre is the mean energy of the middle 80% of its filled states, over all its element's atoms, and its marks are the means around their 10% and 90% points. Its count includes its share of the bonds, so a formally empty shell has one too.", "Energies are from the Fermi level, and states are counted down to −12 eV, or −17 for Tm 5d. A shell may have gaps between its marks, so its centre is a mean and needn't be a level. Weight in a distant band can pull a mark far out, and the centre too.", "Densities of states are of both spins, and are converged to about 5%, except beside narrow peaks and in dips. Those at the Fermi level are averaged over about 0.1 eV, so beside a steep edge they take in its tail.", "The rest of the states lies in shells that aren't named, such as most elements' outer s, or in no orbital, as between the atoms. Most metals' empty p shells aren't projected on, so their neighbours' counts and shares take in part of that weight.", "The d shell of Tm is wide enough to take in part of the neighbours' states, so its weight in the filled states and at the Fermi level can be too high.", "These states are calculated without spin–orbit coupling, which would split Ir 5d.", "The remaining notes are on the crystal's structure and ground state.", "A real form can lie above another if it is made at high pressure or temperature. DFT can also misrank two forms, as r²SCAN puts rutile above anatase, and hcp Co above bcc.", "Tm is calculated as trivalent, with its 4f electrons held in the core, so their moment and levels are left out. Its PAW file is pslibrary's, regenerated with an added f projector that was set by agreement with VASP.", "The ground state's values with spin–orbit coupling are our DFT code's without it, plus the changes that VASP finds in r²SCAN, since our DFT code can't add it with our PAW files that hold 4f electrons in the core."], "caution": "The crystal's structure or ground state is in some doubt; see the notes after the results.", "values": {"filled_shells": {"Tm 5d": {"electrons_per_atom": 2.1, "centre_eV": -3.11, "lower_mark_eV": -5.8, "upper_mark_eV": -0.8}, "Ir 5d": {"electrons_per_atom": 7.9, "centre_eV": -3.17, "lower_mark_eV": -5.6, "upper_mark_eV": -0.7}}, "states_at_the_fermi_level_per_eV_per_atom": 0.54, "mean_states_per_eV_per_atom_in_ranges_from_the_fermi_level": {"−1.5 to 0 eV": 1.0, "−0.3 to 0 eV": 0.97, "0 to 0.3 eV": 0.42, "0 to 1.5 eV": 0.66}, "shares_at_the_fermi_level_percent": {"Ir 5d": 65, "Tm 5d": 26, "the rest": 8}, "states_at_the_fermi_level_per_eV_per_atom_of_its_element": {"Tm 5d": 0.43, "Ir 5d": 0.53}}, "structure": {"origin_choice": 2, "cell": {"a": 7.478}, "sites": [["Tm", "8a", 0.125, 0.125, 0.125], ["Ir", "16d", 0.5, 0.5, 0.5]], "relaxed_in": "r²SCAN", "starting_structure": "a measured one from the Crystallography Open Database"}, "ground_state": {"method": "r²SCAN", "program": "our DFT code", "energy_above_hull_meV_per_atom": 14, "magnetic_order_without_4f_moments": "none"}, "notes_on_the_results": {"notes": ["Within 1.5 eV of the Fermi level the density of states, per eV and atom and averaged over about 0.1 eV, is highest (1.40) at −1.10 eV. Within 1.5 eV of the Fermi level it is lowest (0.18) at the upper end of that range.", "The remaining notes are on the crystal's structure and ground state.", "The crystal lies 14 meV per atom above another structure of this formula, one from OQMD in space group P6_3/mmc.", "Spin–orbit coupling takes the ground state's density of states at the Fermi level from 0.54 to 0.65 per eV per atom."]}, "run_times": {"this_property": ["Our DFT code, r²SCAN single point with density of states (6 atoms, 8×8×8 k-mesh, 15×15×15 k-mesh for the density of states): 17 s on 4 vCPUs (AMD EPYC)."]}}